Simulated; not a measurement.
{"formula": "ZrTiAl2", "space_group": "P4/mmm", "property": "orbital make-up of the electronic states", "method": {"name": "r²SCAN, with Löwdin's projections of the states", "program": "our DFT code", "known_error": "In our tests on 61 crystals, our DFT code and VASP agreed within 0.05 eV on a centre and 1 point on a share nine times in ten, but another choice of orbitals often changes a share by 10 to 60% of itself, and typically moves a centre by 0.1 eV, or by 0.3 for an early metal's d and 0.7 for a metal's p."}, "notes": ["Our DFT code projects the states on free atoms' orbitals, made orthogonal by Löwdin's method, and our own script averages over energy, so counts and shares are approximate.", "A shell's centre is the mean energy of the middle 80% of its filled states, over all its element's atoms, and its marks are the means around their 10% and 90% points. Its count includes its share of the bonds, so a formally empty shell has one too.", "Energies are from the Fermi level, and states are counted down to −17 eV. A shell may have gaps between its marks, so its centre is a mean and needn't be a level. Weight in a distant band can pull a mark far out, and the centre too.", "Densities of states are of both spins, and are converged to about 5%, except beside narrow peaks and in dips. Those at the Fermi level are averaged over about 0.1 eV, so beside a steep edge they take in its tail.", "The rest of the states lies in shells that aren't named, such as most elements' outer s, or in no orbital, as between the atoms. Most metals' empty p shells aren't projected on, so their neighbours' counts and shares take in part of that weight.", "The remaining notes are on the crystal's structure and ground state.", "r²SCAN can give a metal moments that are too large, or that the real one lacks, and can choose the wrong order."], "caution": "The crystal's structure or ground state is in some doubt; see the notes after the results.", "structure": {"cell": {"a": 4.113, "c": 4.205}, "sites": [["Zr", "1a", 0, 0, 0], ["Ti", "1c", 0.5, 0.5, 0], ["Al", "2e", 0, 0.5, 0.5]], "relaxed_in": "r²SCAN", "starting_structure": "a calculated one from the Alexandria database"}, "values": {"filled_shells": {"Zr 4d": {"electrons_per_atom": 3.4, "centre_eV": -1.91, "lower_mark_eV": -4.7, "upper_mark_eV": -0.4}, "Ti 3d": {"electrons_per_atom": 2.8, "centre_eV": -1.46, "lower_mark_eV": -3.8, "upper_mark_eV": -0.3}, "Al 3p": {"electrons_per_atom": 2.3, "centre_eV": -2.86, "lower_mark_eV": -6.3, "upper_mark_eV": -0.9}}, "states_at_the_fermi_level_per_eV_per_atom": 0.48, "mean_states_per_eV_per_atom_in_ranges_from_the_fermi_level": {"−1.5 to 0 eV": 0.68, "−0.3 to 0 eV": 0.53, "0 to 0.3 eV": 0.6, "0 to 1.5 eV": 0.67}, "shares_at_the_fermi_level_percent": {"Ti 3d": 40, "Zr 4d": 36, "Al 3p": 17, "the rest": 8}, "states_at_the_fermi_level_per_eV_per_atom_of_its_element": {"Zr 4d": 0.69, "Ti 3d": 0.76, "Al 3p": 0.16}}, "ground_state": {"method": "r²SCAN", "program": "our DFT code", "energy_above_hull_meV_per_atom": 30, "magnetic_order": "antiferromagnetic"}, "notes_on_the_results": {"notes": ["Within 1.5 eV of the Fermi level the density of states, per eV and atom and averaged over about 0.1 eV, is highest (0.88) at the upper end of that range. Within 1.5 eV of the Fermi level it is lowest (0.48) at the Fermi level.", "The remaining notes are on the crystal's structure and ground state.", "In its magnetic order, a distortion strains the crystal by up to 0.2%, which is averaged out in the structure that is given."]}, "run_times": {"this_property": ["Our DFT code, r²SCAN single point with density of states (8 atoms, 324 k-points, 1,936-point k-mesh for the density of states, spin-polarised): 39 s on 16 vCPUs (AMD EPYC)."]}}